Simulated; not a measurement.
{"formula": "Rh2SnSb", "space_group": "Pmn2_1", "property": "Bader charges", "method": {"name": "r²SCAN, with Bader's analysis of the density", "program": "our DFT code", "known_error": "In our tests on over 100 crystals, our DFT code's and VASP's mean charges of an element differed by 0.01 e in the median, and by about 0.3 e at most, in perchlorates, where our DFT code's match a calculation with all the electrons."}, "notes": ["A Bader charge is not an oxidation state: in a salt it's usually smaller, and in an alloy it also counts how the atoms share the space.", "Our own script averages the atoms' charges, and gives any maximum of the density on a bond between two like atoms of a non-metal or metalloid to those atoms.", "Electrons between the atoms, as in an electride, count as an atom's unless the density has a maximum there.", "The values leave out spin–orbit coupling."], "structure": {"cell": {"a": 3.87, "b": 5.843, "c": 6.557}, "sites": [["Rh", "2a", 0, 0.2393, 0], ["Rh", "2a", 0, 0.7489, 0.0924], ["Sn", "2a", 0, 0.5482, 0.7079], ["Sb", "2a", 0, 0.0556, 0.38]], "relaxed_in": "r²SCAN", "starting_structure": "a calculated one from the Open Quantum Materials Database"}, "values": {"mean_charges_e": {"Rh": -0.58, "Sn": 0.67, "Sb": 0.48}, "mean_basin_volumes_Å3": {"Rh": 18.3, "Sn": 18.0, "Sb": 19.4}}, "ground_state": {"method": "r²SCAN", "program": "our DFT code", "energy_above_hull_meV_per_atom": 0, "magnetic_order": "none"}, "run_times": {"this_property": ["Our DFT code, r²SCAN single point with Bader charges (8 atoms, 600 k-points): 29 s on 4 vCPUs (AMD EPYC)."]}}